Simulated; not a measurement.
{"formula": "Mn6O11F", "space_group": "Amm2", "property": "magnetic moments under pressure", "method": {"name": "r²SCAN+U (U = 1.7 eV on Mn), from cells of slightly less and more volume with the shape and atoms relaxed, at 0 K", "program": "dft", "known_error": "In our tests of r²SCAN on three strongly magnetic metals, the net moment's fall with pressure was within 12% of the measured one in two of them, but three times too small in YFe₂, and in 29 crystals whose d ln m/d ln V was 1 or more, another meta-GGA found no magnetic order in half, and typically differed by a factor of two in the rest."}, "notes": ["The remaining notes are on the crystal's structure and ground state.", "r²SCAN+U can choose the wrong magnetic order, or give one to a crystal that really has none."], "caution": "The crystal's structure or ground state is in some doubt; see the notes after the results.", "values": {"log_moment_slope_with_log_volume": 0.53, "hydrostatic_bulk_modulus_GPa": 223}, "structure": {"cell": {"a": 2.917, "b": 6.209, "c": 18.946}, "sites": [["Mn", "2a", 0, 0, 0], ["Mn", "2a", 0, 0, 0.3268], ["Mn", "2a", 0, 0, 0.6567], ["Mn", "2b", 0.5, 0, 0.1621], ["Mn", "2b", 0.5, 0, 0.4927], ["Mn", "2b", 0.5, 0, 0.8185], ["O", "2a", 0, 0, 0.0971], ["O", "2a", 0, 0, 0.2259], ["O", "2a", 0, 0, 0.4287], ["O", "2a", 0, 0, 0.5561], ["O", "2a", 0, 0, 0.7578], ["O", "4e", 0.5, 0.1934, 0.9941], ["O", "4e", 0.5, 0.1946, 0.6584], ["O", "4e", 0.5, 0.1965, 0.3277], ["F", "2a", 0, 0, 0.8941]], "relaxed_in": "r²SCAN+U (U = 1.7 eV on Mn)", "starting_structure": "a calculated one from the Materials Project"}, "ground_state": {"method": "r²SCAN+U", "program": "dft", "energy_above_hull_meV_per_atom": 26, "magnetic_order": "ferrimagnetic", "kind_of_order_is_decided_in_this_method": false}, "notes_on_the_results": {"notes": ["With 2% less and more volume (steps of 0.02 in ln V), and the shape and atoms relaxed, in the same magnetic order, the pressure changes by +4.69 and −4.23 GPa, which is a bulk modulus of 223 GPa. Each 1% of volume changes a by 0.24%, b by 0.36% and c by 0.40%.", "The integral of the spin density's size, which is 1.15 μB per atom, changes by −1.03% when squeezed and by +1.09% when stretched, so d ln m/d ln V is 0.53. The net moment doesn't change.", "The remaining notes are on the crystal's structure and ground state.", "The magnetic order is undecided, since the lowest states are too close to rank with confidence.", "The crystal comes out as a metal with its U, which suits insulators: a U favours moments, and an order of charges or orbitals that would open a gap can be missed."]}, "run_times": {"this_property": ["r²SCAN+U relaxation in a fixed cell, 6 runs (18 atoms, 520 k-points, spin-polarised): from 57 s to 95 s (both of those: 5 steps) on 16 vCPUs (AMD EPYC), summing to 7.7 min."]}}